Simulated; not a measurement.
{"subject": "Diffusion of one Rh adatom on Rh(111) with Ir in a quarter of its top layer", "series": ["Rh adatoms on Rh(111), with a solute in a quarter of its top layer, in which the solute changes"], "substrate": "The cell has Ir₄Rh₆₀ and one adatom, in 10.69 × 10.69 Å at 60°, and is 22.1 Å high. It was cut from the fcc crystal (a = 3.780 Å in PBEsol), with close-packed rows along x, and its lowest 32 atoms are held. The added element's arrangement is a chosen model, p(2×2), and wasn't compared with others, such as mixed, clustered or misfitted ones. The clean slab was relaxed in each semilocal method, also from one random shake, which found nothing lower by over 0.02 eV. No other reconstruction was tried, whatever the real face does.", "method": {"PBEsol": "Plane-wave PAW in the DFT code, with a cutoff of 420 eV (the middle of a smooth one), 3 × 3 k-points centred on Γ, Gaussian smearing of 0.15 eV extrapolated to zero, and a dipole correction. Sites and saddles were run without spin, unless a test of each found a lower magnetic state. Each site and saddle is converged to 0.03 eV/Å on DFT's own forces, and each saddle's DFT curvature along its path is negative or nearly zero, unless a doubt says otherwise. Forces had an SCF tolerance of 1e-6 eV an atom, which is looser than the default. Each energy had the default, and the program's search for lower electronic states. In a magnetic slab that search keeps the order of the slab's moments.", "r²SCAN+rVV10": "Converged in the same way at its own lattice constant (+0.2%), with a cutoff of 570 eV. Its points began at PBEsol's, and it had no search of its own for other sites or paths.", "RPBE": "Converged in the same way at its own lattice constant (+1.9%), with a cutoff of 420 eV. Its points began at PBEsol's, and it had no search of its own for other sites or paths.", "search": "The learned potential PET-MAD-S v1.6.0, corrected to this case's 14 PBEsol points, proposed the structures. From 9 unlike places it found 4 sites and traced 6 paths between sites, and 6 exchanges with one surface atom, of which DFT followed the lowest if it came within about 0.6 eV of the hops. Every energy here is DFT's, but which sites a saddle joins, and the stability of each point in other directions, rest on that corrected potential. An exchange that DFT didn't follow can still end far below the adatom's lowest site.", "left_out": "The energies have no zero-point or thermal part, and no spin–orbit coupling. The cell is neutral, and the surface has no defects but those named."}, "known_errors": ["No measurement on a strained, capped, alloyed or partly covered metal was compared. Against 87 measured barriers on flat faces, mostly of metals, r²SCAN+rVV10's median error is 26% (0.08 eV), more often too high than too low, which misses our mark of 20%. Between cases that share an adatom or a substrate and differ by over 0.1 eV, it has the right order in 169 of 186 pairs, with a mean error of 47% of the mean difference. The measurements have errors too, and those of different laboratories sometimes differ severalfold. On the 67 that all three have, the median errors are 25% in r²SCAN+rVV10, 26% in PBEsol and 19% in RPBE.", "Against 26 measured adsorption energies of metal atoms, nearly all on metals, r²SCAN+rVV10's median error is 26% (0.53 eV; always guessing the measured median gives 15%), and it binds too strongly in 21. That misses our mark of 10%.", "A harder search from other starts, begun on another potential, was made for 24 random cases of this sort. It changed none of 31 barriers by over 0.03 eV, and 2 more had a value in only one of the searches. Rearranged structures are only met by chance, and it met one over 0.1 eV below the usual search's lowest in 1 of those cases. In one its lowest site was 1.6 eV (20%) higher.", "In 15 random cases on flat metals, two more layers with a finer k-mesh and more vacuum changed barriers by a mean of 0.01 eV (2% of their mean size) and at most 0.03 eV, and adsorption energies by a mean of 0.04 eV (1% or less of their mean size) and at most 0.14 eV. In 1 case the larger cell gave no barrier. In one more the two cells' lowest sites were unlike structures, 2.8 eV apart.", "In 11 random cases on flat metals, a wider cell changed barriers by a mean of 0.01 eV (3% of their mean size) and at most 0.07 eV, and adsorption energies by a mean of 0.04 eV (1% of their mean size) and at most 0.11 eV. In one more the two cells' lowest sites were unlike structures, 1.1 eV apart."], "meanings": "An adsorption energy is from the clean slab and the free atom, and is negative where the atom binds. A barrier for hopping is the highest saddle on the lowest route that was found from the adatom's lowest site to a copy of it, less that site's energy. A structure counts as rearranged, and not as a site, if an atom of the slab has left its place, or if the adatom lies over 2 Å below where it would touch the slab from above (by covalent radii).", "doubts": ["Some of these results are doubtful; see the notes after them."], "energies_eV": {"barrier for hopping, in the easiest direction": {"PBEsol": 0.431, "r²SCAN+rVV10": 0.392, "RPBE": 0.419}, "adsorption energy": {"PBEsol": -5.17, "r²SCAN+rVV10": -4.373, "RPBE": -3.872}}, "agreement_between_methods": ["The barrier for hopping spans 0.039 eV among these 3 methods, or 9% of their mean size.", "The adsorption energy spans 1.298 eV among these 3 methods, or 29% of their mean size.", "They agree on the sign of each energy that more than one of them gives."], "rates_per_second": {"about": "At 25, 100, 250 and 400 °C, for crossing one copy of that saddle from the site that its barrier counts from, by transition-state theory with no tunnelling or recrossing. Every method takes PBEsol's prefactors, which treat the adatom alone, on a held slab, as a quantum harmonic oscillator. The prefactors haven't been checked against measurements, and an error of 0.1 eV in a barrier changes a rate 49-fold at 25 °C and 5.6-fold at 400 °C.", "hopping, in the easiest direction": {"prefactor": "2.4e12, 2.4e12, 2.4e12, 2.4e12 (from vibrations of 2.6, 3.0 and 6.0 THz at the site, and 3.3 and 5.9 THz across the saddle)", "PBEsol": "1.3e5, 3.6e6, 1.7e8, 1.4e9", "r²SCAN+rVV10": "5.7e5, 1.2e7, 4.0e8, 2.8e9", "RPBE": "2.0e5, 5.3e6, 2.2e8, 1.8e9", "fastest_over_slowest": "4.6, 3.4, 2.4, 2"}}, "routes_in_PBEsol": {"barrier for hopping, in the easiest direction": "Routes of this height span the whole plane. On the corrected potential one of them has 4 moves, of 1.4, 1.7, 1.6 and 1.4 Å, and advances by (2.7, -4.6) Å."}, "sites_and_saddles_in_PBEsol": {"lowest site": {"place": "an hcp hollow (above an atom of the second layer)", "nearest_neighbours_A": "1 Ir at 2.40, 2 Rh at 2.48", "height_over_the_clean_slab's_outermost_atom_A": 1.86, "most_displaced_atom_of_the_slab": "Ir, by 0.11 Å", "adatom's_Bader_charge_e": 0.03, "adatom's_Hirshfeld_moment_muB": 0.0, "change_in_the_work_function_eV": -0.49, "atoms_around_the_adatom_A": "Rh 0.00 0.00 0.00; Ir 1.32 0.77 -1.85; Rh -0.11 -1.68 -1.82; Rh -1.51 0.75 -1.82; Rh 2.58 -1.61 -1.84; Rh -0.10 3.04 -1.84; Rh -2.78 -1.61 -1.85; Rh -0.09 -0.05 -4.01"}, "saddle of the hop": {"energy_over_the_lowest_site_eV": 0.431, "place": "a bridge", "nearest_neighbours_A": "2 Rh at 2.40, 1 Rh at 2.79", "height_over_the_clean_slab's_outermost_atom_A": 1.91, "most_displaced_atom_of_the_slab": "Rh, by 0.10 Å", "adatom's_Bader_charge_e": 0.05, "adatom's_Hirshfeld_moment_muB": 0.0, "change_in_the_work_function_eV": -0.47, "adatom's_rough_share_of_the_motion_along_the_path": 0.94, "atoms_around_the_adatom_A": "Rh 0.00 0.00 0.00; Rh -0.55 -1.34 -1.91; Rh 0.88 1.14 -1.91; Rh -1.81 1.05 -1.83; Ir 2.12 -1.23 -1.90; Ir -3.21 -1.25 -1.94; Ir -0.52 3.41 -1.94; Rh -0.52 0.30 -4.08; Rh 0.82 -3.58 -1.90; Rh 3.52 1.08 -1.90"}}, "clean_surface": {"work_function_eV": {"PBEsol": 5.4, "r²SCAN+rVV10": 5.34, "RPBE": 5.07}, "top_layer's_d_band_centre_from_the_Fermi_level_eV": {"PBEsol": {"Ir": -2.11, "Rh": -1.92}}, "largest_Hirshfeld_moment_of_an_atom_muB": {"PBEsol": 0.0, "r²SCAN+rVV10": 0.45, "RPBE": 0.0}}, "free_atom": {"moment_muB": {"PBEsol": 3.0, "r²SCAN+rVV10": 3.0, "RPBE": 3.0}}, "notes_on_the_results": {"doubts": ["For the saddle of the hop, the program warned in r²SCAN+rVV10 that a lower magnetic order may exist.", "The clean slab is magnetic in r²SCAN+rVV10 (up to 0.45 μB on an atom), but not in PBEsol and RPBE. That magnetism may be an error of the functional, which its values then carry."]}, "run_times": ["r²SCAN+rVV10 relaxation of a bulk metal in the DFT code (1 atoms): 9 s on 8 vCPUs (AMD EPYC).", "r²SCAN+rVV10 relaxation of a clean slab (64 atoms): 1,729 s on 16 vCPUs (AMD EPYC).", "PBEsol relaxation of a bulk metal in the DFT code (1 atoms): 8 s on 8 vCPUs (AMD EPYC).", "PBEsol relaxation of a clean slab, 2 runs (64 atoms): 43 to 272 s each on 16 vCPUs (Intel Xeon).", "search for sites and paths on the learned potential PET-MAD-S v1.6.0 (65 atoms): 478 s on 8 vCPUs (AMD EPYC).", "PBEsol single points that steer the search in the DFT code, 4 runs (65 atoms): 80 to 162 s each on 16 vCPUs (AMD EPYC, Intel Xeon).", "search for sites and paths on the learned potential PET-MAD-S v1.6.0, corrected to the DFT points so far, 3 runs (65 atoms): 226 to 394 s each on 8 vCPUs (AMD EPYC).", "PBEsol points that settle a minimum, and its search for lower states, in the DFT code (65 atoms): 416 s on 16 vCPUs (Intel Xeon).", "PBEsol points that settle a saddle, and its search for lower states, in the DFT code, 2 runs (65 atoms): 413 to 480 s each on 16 vCPUs (AMD EPYC, Intel Xeon).", "PBEsol single point of a clean slab, with the search for lower states, in the DFT code (64 atoms): 382 s on 16 vCPUs (Intel Xeon).", "PBEsol states of a free atom in the DFT code (1 atoms): 15 s on 8 vCPUs (AMD EPYC).", "PBEsol single points for the adatom's vibrations in the DFT code, 2 runs (65 atoms): 114 to 120 s each on 16 vCPUs (AMD EPYC).", "r²SCAN+rVV10 single point of a clean slab, with the search for lower states, in the DFT code (64 atoms): 1,186 s on 16 vCPUs (Intel Xeon).", "r²SCAN+rVV10 states of a free atom in the DFT code (1 atoms): 56 s on 8 vCPUs (AMD EPYC).", "r²SCAN+rVV10 points that settle a minimum, and its search for lower states, in the DFT code (65 atoms): 621 s on 16 vCPUs (AMD EPYC).", "r²SCAN+rVV10 points that settle a saddle, and its search for lower states, in the DFT code (65 atoms): 797 s on 16 vCPUs (AMD EPYC).", "RPBE relaxation of a bulk metal in the DFT code (1 atoms): 8 s on 8 vCPUs (AMD EPYC).", "RPBE relaxation of a clean slab, 2 runs (64 atoms): 42 to 302 s each on 16 vCPUs (AMD EPYC).", "RPBE single point of a clean slab, with the search for lower states, in the DFT code (64 atoms): 358 s on 16 vCPUs (AMD EPYC).", "RPBE states of a free atom in the DFT code (1 atoms): 13 s on 8 vCPUs (AMD EPYC).", "RPBE points that settle a minimum, and its search for lower states, in the DFT code (65 atoms): 503 s on 16 vCPUs (Intel Xeon).", "RPBE points that settle a saddle, and its search for lower states, in the DFT code (65 atoms): 519 s on 16 vCPUs (AMD EPYC)."]}